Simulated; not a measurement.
{"formula": "Y14Ge4O29F5", "space_group": "P1", "property": "orbital make-up of the electronic states", "method": {"name": "r²SCAN, with Löwdin's projections of the states", "program": "our DFT code", "known_error": "In our tests on 61 crystals, our DFT code and VASP agreed within 0.05 eV on a centre and 1 point on a share nine times in ten, but another choice of orbitals often changes a share by 10 to 60% of itself, and typically moves a centre by 0.1 eV, or by 0.3 for an early metal's d and 0.7 for a metal's p."}, "notes": ["Our DFT code projects the states on free atoms' orbitals, made orthogonal by Löwdin's method, and our own script averages over energy, so counts and shares are approximate.", "A shell's centre is the mean energy of the middle 80% of its filled states, over all its element's atoms, and its marks are the means around their 10% and 90% points. Its count includes its share of the bonds, so a formally empty shell has one too.", "What a shell has below the lowest energy that is counted, as in the 2s bands of N, O and F, is left out, so its count can be short.", "Energies are from the valence-band top, and states are counted down to −12 eV, or −17 for Ge 4s. A shell may have gaps between its marks, so its centre is a mean and needn't be a level. Weight in a distant band can pull a mark far out, and the centre too.", "The shares of the highest filled and the lowest empty state are means over any states that are degenerate with them. Those within 0.3 eV can differ, since a flatter band nearby can outweigh that state.", "The rest of the states lies in shells that aren't named, such as most elements' outer s, or in no orbital, as between the atoms. Most metals' empty p shells aren't projected on, so their neighbours' counts and shares take in part of that weight.", "The d shell of Y is wide enough to take in part of the neighbours' states, so its weight in the filled states can be too high.", "The remaining notes are on the crystal's structure and ground state.", "Where the moments lie on non-metals, the gap in r²SCAN can be far narrower than a hybrid functional's.", "r²SCAN can choose the wrong magnetic order, or give one to a crystal that really has none."], "caution": "The crystal's structure or ground state is in some doubt; see the notes after the results.", "values": {"filled_shells": {"Y 4d": {"electrons_per_atom": 1.1, "centre_eV": -2.56, "lower_mark_eV": -4.3, "upper_mark_eV": -1.0}, "Ge 4s": {"electrons_per_atom": 0.5, "centre_eV": -6.52, "lower_mark_eV": -6.7, "upper_mark_eV": -6.0}, "Ge 4p": {"electrons_per_atom": 1.0, "centre_eV": -3.66, "lower_mark_eV": -4.3, "upper_mark_eV": -2.2}, "O 2p": {"electrons_per_atom": 4.9, "centre_eV": -1.86, "lower_mark_eV": -4.0, "upper_mark_eV": -0.6}, "F 2p": {"electrons_per_atom": 5.6, "centre_eV": -3.88, "lower_mark_eV": -4.5, "upper_mark_eV": -2.5}}, "shares_within_0.3_eV_of_the_valence_band_top_percent": {"O 2p": 94, "Y 4d": 3, "F 2p": 1, "the rest": 2}, "shares_within_0.3_eV_of_the_conduction_band_bottom_percent": {"O 2p": 91, "Y 4d": 6, "F 2p": 1, "the rest": 2}, "shares_of_the_highest_filled_state_percent": {"O 2p": 96, "Y 4d": 2, "the rest": 1}, "shares_of_the_lowest_empty_state_percent": {"O 2p": 90, "Y 4d": 7, "the rest": 3}, "other_spins_edge_below_the_valence_band_top_eV": 0.23, "other_spins_edge_above_the_conduction_band_bottom_eV": 4.09, "top_and_bottom_have_opposite_spins": false}, "structure": {"cell": {"a": 5.582, "b": 10.894, "c": 12.131, "alpha": 90.26, "beta": 90.02, "gamma": 79.62}, "sites": [["Y", "1a", 0, 0, 0], ["Y", "1a", -0.0027, 1.0003, 0.2879], ["Y", "1a", 0.0532, 0.3313, 0.6508], ["Y", "1a", 0.1106, 0.6576, 0.9954], ["Y", "1a", 0.1084, 0.6595, 0.2857], ["Y", "1a", 0.1922, 0.0091, 0.6437], ["Y", "1a", 0.4263, 0.1563, 0.1447], ["Y", "1a", 0.5072, 0.504, 0.7906], ["Y", "1a", 0.4919, 0.5045, 0.5011], ["Y", "1a", 0.5516, 0.8293, 0.1422], ["Y", "1a", 0.6173, 0.161, 0.7875], ["Y", "1a", 0.6151, 0.162, 0.5011], ["Y", "1a", 0.6868, 0.505, 0.1425], ["Y", "1a", 0.9091, 0.6593, 0.6434], ["Ge", "1a", 0.0529, 0.3325, 0.3679], ["Ge", "1a", 0.0631, 0.33, 0.9236], ["Ge", "1a", 0.5502, 0.8318, 0.4204], ["Ge", "1a", 0.554, 0.8324, 0.8643], ["O", "1a", 0.1209, 0.1947, 0.0047], ["O", "1a", 0.1247, 0.195, 0.2885], ["O", "1a", 0.1245, 0.6238, 0.805], ["O", "1a", 0.2444, 0.9916, 0.1444], ["O", "1a", 0.2427, 0.5019, 0.6518], ["O", "1a", 0.3019, 0.3318, 0.8269], ["O", "1a", 0.2886, 0.3386, 0.4663], ["O", "1a", 0.3157, 0.8278, 0.961], ["O", "1a", 0.3103, 0.8278, 0.3248], ["O", "1a", 0.3559, 0.6643, 0.1423], ["O", "1a", 0.3676, 0.174, 0.6441], ["O", "1a", 0.4745, 0.5206, 0.3144], ["O", "1a", 0.4892, 0.9695, 0.7859], ["O", "1a", 0.487, 0.9682, 0.501], ["O", "1a", 0.6157, 0.7001, 0.78], ["O", "1a", 0.6157, 0.696, 0.5001], ["O", "1a", 0.6433, 0.1473, 0.3139], ["O", "1a", 0.6393, 0.141, 0.9742], ["O", "1a", 0.7406, 0.4888, 0.6432], ["O", "1a", 0.7483, 0.9937, 0.1438], ["O", "1a", 0.7979, 0.8314, 0.9593], ["O", "1a", 0.791, 0.8327, 0.3244], ["O", "1a", 0.8218, 0.3288, 0.8269], ["O", "1a", 0.8083, 0.3301, 0.4608], ["O", "1a", 0.8639, 0.1656, 0.6436], ["O", "1a", 0.8632, 0.6701, 0.1407], ["O", "1a", 0.9929, 0.4634, 0.0064], ["O", "1a", 1.1033, 0.8189, 0.6452], ["O", "1a", 0.9901, 0.464, 0.2821], ["F", "1a", 0.1191, 0.6289, 0.4698], ["F", "1a", 0.4876, 0.5319, 0.9705], ["F", "1a", 0.5333, 0.337, 0.1339], ["F", "1a", 0.9781, 0.0201, 0.4736], ["F", "1a", 0.9855, 0.0272, 0.8162]], "relaxed_in": "r²SCAN", "starting_structure": "a calculated one from the Materials Project"}, "ground_state": {"method": "r²SCAN", "program": "our DFT code", "energy_above_hull_meV_per_atom": 108, "magnetic_order": "ferromagnetic", "kind_of_order_is_decided_in_this_method": false}, "notes_on_the_results": {"notes": ["The remaining notes are on the crystal's structure and ground state.", "The crystal's relaxation moved far from the starting structure.", "Started from a learned potential's guess instead, DFT relaxes the crystal into another form, with space group P1 and 13.96 Å³ per atom, which is 32 meV per atom lower, and which the energy above the hull doesn't count.", "The magnetic order is undecided, since the lowest states are too close to rank with confidence."]}, "run_times": {"this_property": ["Our DFT code, r²SCAN single point with density of states (52 atoms, 54 k-points, 300-point k-mesh for the density of states, spin-polarised): 27 min on 16 vCPUs (AMD EPYC)."]}}